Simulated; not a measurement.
{"material": "NbIr on 4H-SiC(000-1)", "family": "contacts to silicon carbide", "design": {"semiconductor": "4H-SiC", "face": "(000-1)", "contact": "NbIr"}, "name": "NbIr on 4H-SiC(000-1)", "semiconductor": "4H-SiC", "semiconductor_face": "(000-1)", "contact": "NbIr", "contact_structure": "relaxed from COD 2310164", "contact_space_group": "P4/mmm", "spin": "none, so any magnetic order is left out", "terminating_element": null, "segregated_element": null, "method": "Periodic cells of alternating semiconductor and contact, each with two interfaces and its own orientation of the contact, which takes the strain. The learned potential PET-MAD chose each cell's endings and arrangement. Our DFT code then relaxed all but the semiconductor's middle in r²SCAN (PAW, 480 eV). A barrier joins r²SCAN's Fermi level to the bulk's HSE06 band edges through the electrostatic potential in that middle, with spin–orbit coupling in the valence edge. It is the named face's, and the interface energy is the mean of that face's and the opposite one's. The interface energy is against the bulk semiconductor and the strained contact, whose strain energy is the learned potential's, at the chemical potentials given, which are in the middle of any range that is left free, and against the pure element for any added atoms. That with no reservoir has each cell at the potentials that favour it least, of those that the two crystals allow. A relaxation has settled once its forces are under 0.12 eV/Å and the next step promises under 0.03 eV, or once they are under 0.35 eV/Å and two steps have gained under 0.03 eV.", "check_against_measurements": {"summary": "This method failed its comparison with measurements on such contacts. Against 8 published barriers of cleanly laid or reacted contacts on bare 6H-SiC, it was 0.39 eV off (root mean square), and 0.18 eV too high on average. Seven more, on oxygen-covered 3C-SiC, were 0.71 eV too low. Over all 15, the difference between two contacts was 0.51 eV off, which is worse than the 0.41 eV of predicting none, and had the right sign in only 12 of 23 pairs that differ by 0.2 eV or more. Most compounds, and interface energies, are unchecked. The calculated gaps are 0.11 to 0.14 eV under the measured ones in Hara's thesis (Kyoto University). So these values are this method's, and aren't known to be a real contact's.", "properties": {}}, "notes": ["on this polar face the barrier is rough, as the potential's slope in the semiconductor's middle is followed in a straight line to the face", "every interface is clean and at 0 K; the search lets the outer 3 to 4 Å of each crystal mix, which for a reactive metal can take up most or all of the contact, as that may be only 11 Å thick", "the search is short and can miss the lowest arrangement, and the barriers have no image lowering or band bending", "the k-mesh is shifted to leave out the zone's centre, so states at a band's very edge aren't sampled; a negative barrier means that the Fermi level lies in the band, and its size is rough", "VASP supplied the band edges' small steps from the k-mesh to the true extrema, and the spin–orbit shift", "the search could add or remove outer atoms, so the element that meets the contact needn't be the one that usually ends this face"], "caution": "Some of these results are doubtful; see the notes after them.", "electron_barrier_eV": 1.49, "hole_barrier_eV": 1.65, "hse06_band_gap_eV": 3.14, "interface_energy_J_per_m2": 1.29, "interface_energy_with_no_reservoir_J_per_m2": 1.91, "values_are": "means over the cells", "cells_without_a_result": 0, "barrier_standard_error_eV": 0.16, "barrier_standard_error_is": "from the 0.27 eV by which such a contact's cells usually scatter", "chemical_potentials_against_the_elements_eV": {"Si": -0.36, "C": -0.36, "Nb": -0.59, "Ir": -0.59}, "cells": [{"contact_face": "(100)", "contact_strains_percent": [-0.7, -6.9], "area_angstrom2": 41.0, "formula": "C40Ir20Nb21Si45", "electron_barrier_eV": 1.46, "hole_barrier_eV": 1.68, "interface_energy_J_per_m2": 1.51, "rough_electron_barrier_at_the_opposite_face_eV": 0.65, "k_mesh": [6, 4, 1], "largest_force_eV_per_angstrom": 0.061, "relaxation_settled": true, "thickest_mixed_layer_angstrom": 0.0, "contact_atoms": 41, "contact_atoms_over_3.6_angstrom_from_the_semiconductors": 28, "structure_from_the_learned_potential": {"lattice_angstrom": [[4.614, 2.664, 0.0], [-6.152, 5.327, 0.0], [-0.387, 2.601, 37.64]], "species": ["Nb", "Nb", "Nb", "Nb", "Ir", "Ir", "Ir", "Ir", "Nb", "Nb", "Nb", "Nb", "Nb", "Si", "Si", "Si", "Si", "Si", "C", "C", "C", "C", "C", "Si", "Si", "Si", "Si", "Si", "C", "C", "C", "C", "C", "Si", "Si", "Si", "Si", "Si", "C", "C", "C", "C", "C", "Si", "Si", "Si", "Si", "Si", "C", "C", "C", "C", "C", "Si", "Si", "Si", "Si", "Si", "C", "C", "C", "C", "C", "Si", "Si", "Si", "Si", "Si", "C", "C", "C", "C", "C", "Si", "Si", "Si", "Si", "Si", "C", "C", "C", "C", "C", "Si", "Si", "Si", "Si", "Si", "C", "C", "C", "C", "C", "Si", "Si", "Si", "Si", "Si", "Ir", "Ir", "Ir", "Ir", "Nb", "Nb", "Nb", "Nb", "Ir", "Ir", "Ir", "Ir", "Nb", "Nb", "Nb", "Nb", "Ir", "Ir", "Ir", "Ir", "Nb", "Nb", "Nb", "Nb", "Ir", "Ir", "Ir", "Ir"], "cartesian_positions_angstrom": [[-1.931, 6.889, -15.97], [-4.228, 5.539, -15.969], [-0.001, 3.554, -15.753], [-2.306, 2.223, -15.625], [-2.184, 4.67, -14.443], [-0.126, 1.104, -14.443], [0.125, 5.981, -14.441], [2.164, 2.45, -14.443], [0.009, 3.559, -12.754], [-1.531, 6.231, -12.411], [-4.598, 6.217, -12.412], [3.055, 3.602, -12.314], [-3.045, 3.511, -12.314], [1.489, 2.688, -10.387], [-0.004, 5.277, -10.385], [-6.148, 5.326, -10.36], [-3.077, 5.334, -10.361], [-1.488, 2.695, -10.336], [-1.53, 6.209, -9.785], [1.534, 0.902, -9.785], [3.066, 3.556, -9.778], [-3.078, 3.545, -9.777], [0.006, 3.558, -9.684], [3.073, 3.554, -7.875], [-3.077, 3.552, -7.875], [-1.535, 6.215, -7.877], [-4.615, 6.222, -7.877], [0.004, 3.556, -7.821], [-3.075, 7.104, -7.271], [-4.614, 4.443, -7.271], [-0.001, 1.771, -7.256], [-1.544, 4.445, -7.256], [1.545, 4.446, -7.248], [0.0, 1.773, -5.347], [-4.614, 4.442, -5.354], [-3.076, 7.106, -5.354], [1.542, 4.444, -5.344], [-1.542, 4.444, -5.347], [1.54, 0.888, -4.73], [-3.077, 3.555, -4.726], [-1.538, 6.22, -4.73], [3.076, 3.552, -4.726], [-0.0, 3.553, -4.73], [1.538, 0.888, -2.832], [-3.076, 3.552, -2.832], [-1.538, 6.215, -2.832], [3.076, 3.552, -2.832], [0.0, 3.552, -2.832], [-3.076, 5.327, -2.209], [-1.538, 2.664, -2.209], [0.0, 5.327, -2.209], [0.0, 0.0, -2.209], [1.538, 2.664, -2.209], [-3.076, 5.327, -0.315], [-1.538, 2.664, -0.315], [0.0, 5.327, -0.315], [0.0, 0.0, -0.315], [1.538, 2.664, -0.315], [1.538, 0.888, 0.315], [-3.076, 3.552, 0.315], [-1.538, 6.215, 0.315], [3.076, 3.552, 0.315], [0.0, 3.552, 0.315], [1.538, 0.888, 2.203], [-3.076, 3.552, 2.203], [-1.538, 6.215, 2.203], [3.076, 3.552, 2.203], [0.0, 3.552, 2.203], [0.0, 1.776, 2.826], [-4.614, 4.44, 2.826], [-3.076, 7.103, 2.826], [1.538, 4.44, 2.826], [-1.538, 4.44, 2.826], [0.005, 1.777, 4.737], [-4.614, 4.444, 4.719], [-3.077, 7.098, 4.71], [1.535, 4.444, 4.709], [-1.532, 4.435, 4.719], [1.552, 0.888, 5.386], [-3.079, 3.555, 5.344], [-1.539, 6.209, 5.338], [3.058, 3.544, 5.33], [0.015, 3.56, 5.383], [3.041, 3.54, 7.199], [-1.542, 6.209, 7.213], [-3.072, 3.558, 7.224], [0.015, 3.569, 7.292], [-4.592, 6.195, 7.297], [4.581, 2.655, 7.764], [-1.543, 2.664, 7.776], [-0.001, 5.387, 7.89], [-3.018, 5.286, 7.922], [1.529, 2.641, 7.984], [-0.278, 0.343, 9.551], [-1.386, 2.365, 9.592], [-0.179, 5.691, 9.772], [-2.666, 5.07, 9.843], [1.355, 2.368, 9.971], [-4.701, 5.28, 11.03], [-0.392, 3.771, 11.186], [-2.95, 2.886, 11.215], [-2.7, 7.079, 11.274], [-0.737, 1.455, 12.622], [1.543, 2.859, 12.694], [-0.438, 6.146, 12.924], [-2.681, 4.816, 12.937], [-2.828, 2.417, 14.215], [-0.551, 3.782, 14.253], [-2.536, 7.191, 14.266], [-4.857, 5.891, 14.254], [-0.38, 6.151, 15.766], [-0.772, 1.492, 15.773], [-2.689, 4.819, 15.782], [1.532, 2.831, 15.806], [-0.579, 3.822, 17.265], [-2.5, 7.154, 17.259], [-2.883, 2.495, 17.261], [-4.804, 5.818, 17.262], [-0.386, 6.151, 18.736], [-0.77, 1.489, 18.756], [-2.695, 4.824, 18.766], [1.533, 2.827, 18.76], [-0.612, 3.87, 20.251], [-2.475, 7.099, 20.251], [-2.909, 2.542, 20.254], [-4.776, 5.774, 20.252]]}, "structure_relaxed_in_r2scan": {"lattice_angstrom": [[4.614, 2.664, 0.0], [-6.152, 5.327, 0.0], [-0.38, 2.593, 37.582]], "species": ["Nb", "Nb", "Nb", "Nb", "Ir", "Ir", "Ir", "Ir", "Nb", "Nb", "Nb", "Nb", "Nb", "Si", "Si", "Si", "Si", "Si", "C", "C", "C", "C", "C", "Si", "Si", "Si", "Si", "Si", "C", "C", "C", "C", "C", "Si", "Si", "Si", "Si", "Si", "C", "C", "C", "C", "C", "Si", "Si", "Si", "Si", "Si", "C", "C", "C", "C", "C", "Si", "Si", "Si", "Si", "Si", "C", "C", "C", "C", "C", "Si", "Si", "Si", "Si", "Si", "C", "C", "C", "C", "C", "Si", "Si", "Si", "Si", "Si", "C", "C", "C", "C", "C", "Si", "Si", "Si", "Si", "Si", "C", "C", "C", "C", "C", "Si", "Si", "Si", "Si", "Si", "Ir", "Ir", "Ir", "Ir", "Nb", "Nb", "Nb", "Nb", "Ir", "Ir", "Ir", "Ir", "Nb", "Nb", "Nb", "Nb", "Ir", "Ir", "Ir", "Ir", "Nb", "Nb", "Nb", "Nb", "Ir", "Ir", "Ir", "Ir"], "cartesian_positions_angstrom": [[-1.928, 6.888, -15.94], [-4.233, 5.55, -15.93], [-0.008, 3.558, -15.748], [-2.312, 2.227, -15.703], [-2.163, 4.633, -14.463], [-0.15, 1.148, -14.463], [0.134, 5.97, -14.437], [2.15, 2.479, -14.448], [0.046, 3.578, -12.831], [-1.524, 6.194, -12.396], [-4.623, 6.236, -12.402], [3.065, 3.599, -12.3], [-3.039, 3.522, -12.296], [1.463, 2.704, -10.414], [-0.003, 5.24, -10.412], [-6.146, 5.32, -10.381], [-3.081, 5.336, -10.38], [-1.464, 2.706, -10.358], [-1.526, 6.202, -9.784], [1.532, 0.905, -9.783], [3.067, 3.56, -9.791], [-3.074, 3.539, -9.791], [0.006, 3.554, -9.636], [3.073, 3.555, -7.889], [-3.075, 3.547, -7.888], [-1.534, 6.21, -7.883], [-4.616, 6.221, -7.883], [0.004, 3.553, -7.804], [-3.075, 7.105, -7.272], [-4.612, 4.44, -7.272], [-0.002, 1.764, -7.243], [-1.548, 4.444, -7.244], [1.549, 4.446, -7.238], [-0.001, 1.768, -5.347], [-4.613, 4.44, -5.36], [-3.076, 7.104, -5.36], [1.544, 4.443, -5.345], [-1.545, 4.443, -5.347], [1.541, 0.886, -4.728], [-3.078, 3.553, -4.722], [-1.538, 6.218, -4.728], [3.076, 3.549, -4.722], [-0.0, 3.552, -4.728], [1.538, 0.888, -2.832], [-3.076, 3.552, -2.832], [-1.538, 6.215, -2.832], [3.076, 3.552, -2.832], [0.0, 3.552, -2.832], [-3.076, 5.327, -2.209], [-1.538, 2.664, -2.209], [0.0, 5.327, -2.209], [0.0, 0.0, -2.209], [1.538, 2.664, -2.209], [-3.076, 5.327, -0.315], [-1.538, 2.664, -0.315], [0.0, 5.327, -0.315], [0.0, 0.0, -0.315], [1.538, 2.664, -0.315], [1.538, 0.888, 0.315], [-3.076, 3.552, 0.315], [-1.538, 6.215, 0.315], [3.076, 3.552, 0.315], [0.0, 3.552, 0.315], [1.538, 0.888, 2.203], [-3.076, 3.552, 2.203], [-1.538, 6.215, 2.203], [3.076, 3.552, 2.203], [0.0, 3.552, 2.203], [0.0, 1.776, 2.826], [-4.614, 4.44, 2.826], [-3.076, 7.103, 2.826], [1.538, 4.44, 2.826], [-1.538, 4.44, 2.826], [0.005, 1.778, 4.745], [-4.613, 4.443, 4.725], [-3.078, 7.099, 4.714], [1.532, 4.444, 4.716], [-1.535, 4.436, 4.726], [1.554, 0.889, 5.38], [-3.08, 3.554, 5.345], [-1.54, 6.211, 5.333], [3.056, 3.545, 5.326], [0.011, 3.562, 5.382], [3.045, 3.54, 7.202], [-1.541, 6.214, 7.213], [-3.068, 3.56, 7.235], [0.011, 3.569, 7.3], [-4.592, 6.202, 7.296], [4.586, 2.659, 7.756], [-1.541, 2.658, 7.78], [-0.005, 5.392, 7.891], [-3.018, 5.292, 7.92], [1.531, 2.646, 7.981], [-0.235, 0.336, 9.554], [-1.388, 2.359, 9.606], [-0.17, 5.677, 9.778], [-2.696, 5.09, 9.841], [1.346, 2.364, 9.967], [-4.69, 5.319, 11.072], [-0.386, 3.767, 11.186], [-2.948, 2.875, 11.209], [-2.676, 7.086, 11.266], [-0.763, 1.462, 12.612], [1.531, 2.853, 12.732], [-0.443, 6.154, 12.9], [-2.687, 4.8, 12.948], [-2.843, 2.431, 14.25], [-0.562, 3.799, 14.288], [-2.529, 7.167, 14.274], [-4.856, 5.871, 14.266], [-0.375, 6.15, 15.76], [-0.776, 1.488, 15.747], [-2.691, 4.827, 15.797], [1.537, 2.816, 15.829], [-0.57, 3.815, 17.242], [-2.498, 7.153, 17.252], [-2.882, 2.495, 17.245], [-4.809, 5.813, 17.253], [-0.384, 6.143, 18.721], [-0.774, 1.496, 18.711], [-2.691, 4.818, 18.729], [1.541, 2.815, 18.736], [-0.603, 3.842, 20.2], [-2.486, 7.119, 20.197], [-2.907, 2.516, 20.203], [-4.789, 5.786, 20.196]]}}, {"contact_face": "(101)", "contact_strains_percent": [-4.2, -6.9], "area_angstrom2": 24.6, "formula": "C24Ir13Nb11Si26", "electron_barrier_eV": 1.5, "hole_barrier_eV": 1.64, "interface_energy_J_per_m2": 0.86, "rough_electron_barrier_at_the_opposite_face_eV": 1.18, "k_mesh": [6, 6, 1], "largest_force_eV_per_angstrom": 0.168, "relaxation_settled": true, "thickest_mixed_layer_angstrom": 0.0, "contact_atoms": 24, "contact_atoms_over_3.6_angstrom_from_the_semiconductors": 16, "structure_from_the_learned_potential": {"lattice_angstrom": [[4.614, 2.664, 0.0], [-4.614, 2.664, 0.0], [1.41, -0.674, 36.388]], "species": ["Nb", "Nb", "Ir", "Ir", "Ir", "Ir", "Nb", "Nb", "Si", "Si", "Si", "C", "C", "C", "Si", "Si", "Si", "C", "C", "C", "Si", "Si", "Si", "C", "C", "C", "Si", "Si", "Si", "C", "C", "C", "Si", "Si", "Si", "C", "C", "C", "Si", "Si", "Si", "C", "C", "C", "Si", "Si", "Si", "C", "C", "C", "Si", "Si", "Si", "C", "C", "C", "Si", "Si", "Nb", "Ir", "Ir", "Ir", "Ir", "Ir", "Nb", "Nb", "Nb", "Nb", "Ir", "Ir", "Nb", "Nb", "Ir", "Ir"], "cartesian_positions_angstrom": [[0.136, 3.342, -15.517], [2.441, 1.998, -15.453], [-2.188, 1.98, -14.88], [0.138, 0.703, -14.87], [-0.982, 3.987, -13.133], [1.267, 2.699, -12.934], [-3.275, 2.787, -12.535], [-1.078, 1.252, -12.449], [1.473, 2.682, -10.52], [-1.525, 2.722, -10.337], [-0.018, 5.295, -10.307], [3.048, 3.555, -9.822], [1.526, 0.913, -9.785], [0.006, 3.548, -9.703], [3.069, 3.554, -7.896], [-3.076, 3.561, -7.879], [0.007, 3.548, -7.841], [3.073, 1.784, -7.26], [-0.005, 1.768, -7.255], [-3.068, 1.783, -7.256], [-0.002, 1.772, -5.352], [1.542, 4.443, -5.353], [-1.541, 4.444, -5.354], [1.538, 0.889, -4.724], [-1.539, 0.888, -4.722], [-0.0, 3.553, -4.731], [1.538, 0.888, -2.832], [-1.538, 0.888, -2.832], [0.0, 3.552, -2.832], [-1.538, 2.664, -2.209], [0.0, 0.0, -2.209], [1.538, 2.664, -2.209], [-1.538, 2.664, -0.315], [0.0, 0.0, -0.315], [1.538, 2.664, -0.315], [1.538, 0.888, 0.315], [-1.538, 0.888, 0.315], [0.0, 3.552, 0.315], [1.538, 0.888, 2.203], [-1.538, 0.888, 2.203], [0.0, 3.552, 2.203], [0.0, 1.776, 2.826], [1.538, 4.44, 2.826], [-1.538, 4.44, 2.826], [-0.003, 1.777, 4.72], [1.535, 4.44, 4.72], [-1.532, 4.435, 4.717], [1.54, 0.897, 5.346], [-1.546, 0.88, 5.347], [0.006, 3.547, 5.371], [0.041, 3.525, 7.276], [3.027, 3.516, 7.233], [1.542, 0.943, 7.231], [-1.552, 2.643, 7.801], [0.008, 5.345, 7.801], [1.54, 2.659, 7.988], [-1.636, 2.546, 9.618], [0.064, 5.468, 9.617], [1.527, 2.67, 10.561], [-0.781, 1.343, 11.489], [-3.09, 2.673, 11.503], [-0.783, 4.005, 11.103], [-1.953, 4.682, 13.317], [0.386, 3.328, 13.319], [2.671, 4.669, 14.017], [0.367, 6.007, 14.016], [1.529, 2.668, 15.927], [-0.776, 3.999, 15.858], [3.835, 4.004, 16.511], [1.526, 5.332, 16.51], [0.369, 0.669, 18.97], [-1.932, 2.011, 18.972], [2.691, 2.0, 18.348], [0.375, 3.336, 18.36]]}, "structure_relaxed_in_r2scan": {"lattice_angstrom": [[4.614, 2.664, 0.0], [-4.614, 2.664, 0.0], [1.93, -0.861, 36.521]], "species": ["Nb", "Nb", "Ir", "Ir", "Ir", "Ir", "Nb", "Nb", "Si", "Si", "Si", "C", "C", "C", "Si", "Si", "Si", "C", "C", "C", "Si", "Si", "Si", "C", "C", "C", "Si", "Si", "Si", "C", "C", "C", "Si", "Si", "Si", "C", "C", "C", "Si", "Si", "Si", "C", "C", "C", "Si", "Si", "Si", "C", "C", "C", "Si", "Si", "Si", "C", "C", "C", "Si", "Si", "Nb", "Ir", "Ir", "Ir", "Ir", "Ir", "Nb", "Nb", "Nb", "Nb", "Ir", "Ir", "Nb", "Nb", "Ir", "Ir"], "cartesian_positions_angstrom": [[0.149, 3.218, -15.731], [2.459, 1.862, -15.529], [-2.278, 1.874, -14.942], [0.061, 0.656, -14.905], [-1.039, 3.877, -13.27], [1.194, 2.607, -12.957], [-3.344, 2.72, -12.634], [-1.175, 1.133, -12.429], [1.447, 2.658, -10.53], [-1.557, 2.722, -10.37], [0.015, 5.288, -10.316], [3.046, 3.541, -9.837], [1.528, 0.924, -9.732], [-0.017, 3.537, -9.716], [3.067, 3.55, -7.904], [-3.073, 3.557, -7.858], [-0.006, 3.542, -7.854], [3.072, 1.786, -7.248], [-0.009, 1.764, -7.252], [-3.076, 1.769, -7.256], [-0.002, 1.772, -5.356], [1.546, 4.443, -5.356], [-1.531, 4.445, -5.354], [1.543, 0.892, -4.724], [-1.536, 0.889, -4.718], [0.006, 3.55, -4.726], [1.538, 0.888, -2.832], [-1.538, 0.888, -2.832], [0.0, 3.552, -2.832], [-1.538, 2.664, -2.209], [0.0, 0.0, -2.209], [1.538, 2.664, -2.209], [-1.538, 2.664, -0.315], [0.0, 0.0, -0.315], [1.538, 2.664, -0.315], [1.538, 0.888, 0.315], [-1.538, 0.888, 0.315], [0.0, 3.552, 0.315], [1.538, 0.888, 2.203], [-1.538, 0.888, 2.203], [0.0, 3.552, 2.203], [0.0, 1.776, 2.826], [1.538, 4.44, 2.826], [-1.538, 4.44, 2.826], [-0.005, 1.775, 4.725], [1.53, 4.446, 4.725], [-1.531, 4.442, 4.722], [1.543, 0.906, 5.349], [-1.555, 0.886, 5.347], [0.004, 3.545, 5.373], [0.022, 3.544, 7.286], [3.02, 3.528, 7.235], [1.534, 0.937, 7.239], [-1.557, 2.647, 7.801], [-0.006, 5.362, 7.802], [1.523, 2.664, 7.991], [-1.635, 2.516, 9.617], [0.065, 5.494, 9.617], [1.53, 2.666, 10.479], [-0.79, 1.336, 11.506], [-3.09, 2.679, 11.484], [-0.779, 4.001, 11.099], [-1.931, 4.66, 13.357], [0.374, 3.337, 13.33], [2.567, 4.585, 14.054], [0.387, 6.13, 14.056], [1.681, 2.566, 15.94], [-0.613, 3.907, 15.786], [3.928, 3.957, 16.559], [1.614, 5.262, 16.55], [0.398, 0.607, 19.017], [-1.874, 2.003, 19.058], [2.839, 1.898, 18.306], [0.524, 3.242, 18.4]]}}, {"contact_face": "(100)", "contact_strains_percent": [5.9, -6.9], "area_angstrom2": 65.5, "formula": "C64Ir30Nb24Si72", "electron_barrier_eV": 1.51, "hole_barrier_eV": 1.63, "interface_energy_J_per_m2": 1.51, "rough_electron_barrier_at_the_opposite_face_eV": 1.34, "k_mesh": [6, 2, 1], "largest_force_eV_per_angstrom": 0.113, "relaxation_settled": true, "thickest_mixed_layer_angstrom": 0.0, "contact_atoms": 54, "contact_atoms_over_3.6_angstrom_from_the_semiconductors": 32, "structure_from_the_learned_potential": {"lattice_angstrom": [[4.614, 2.664, 0.0], [-6.152, 10.655, 0.0], [2.822, -5.48, 34.856]], "species": ["Ir", "Ir", "Ir", "Ir", "Ir", "Ir", "Nb", "Nb", "Nb", "Nb", "Nb", "Nb", "Ir", "Ir", "Ir", "Ir", "Ir", "Ir", "Si", "Si", "Si", "Si", "Si", "Si", "Si", "Si", "C", "C", "C", "C", "C", "C", "C", "C", "Si", "Si", "Si", "Si", "Si", "Si", "Si", "Si", "C", "C", "C", "C", "C", "C", "C", "C", "Si", "Si", "Si", "Si", "Si", "Si", "Si", "Si", "C", "C", "C", "C", "C", "C", "C", "C", "Si", "Si", "Si", "Si", "Si", "Si", "Si", "Si", "C", "C", "C", "C", "C", "C", "C", "C", "Si", "Si", "Si", "Si", "Si", "Si", "Si", "Si", "C", "C", "C", "C", "C", "C", "C", "C", "Si", "Si", "Si", "Si", "Si", "Si", "Si", "Si", "C", "C", "C", "C", "C", "C", "C", "C", "Si", "Si", "Si", "Si", "Si", "Si", "Si", "Si", "C", "C", "C", "C", "C", "C", "C", "C", "Si", "Si", "Si", "Si", "Si", "Si", "Si", "Si", "C", "C", "C", "C", "C", "C", "C", "C", "Si", "Si", "Si", "Si", "Si", "Si", "Si", "Si", "Ir", "Ir", "Ir", "Ir", "Ir", "Ir", "Nb", "Nb", "Nb", "Nb", "Nb", "Nb", "Ir", "Ir", "Ir", "Ir", "Ir", "Ir", "Nb", "Nb", "Nb", "Nb", "Nb", "Nb", "Ir", "Ir", "Ir", "Ir", "Ir", "Ir", "Nb", "Nb", "Nb", "Nb", "Nb", "Nb"], "cartesian_positions_angstrom": [[2.015, 5.005, -15.148], [-2.347, 7.232, -15.146], [-4.4, 10.78, -15.049], [-2.091, 12.108, -15.053], [-0.032, 8.572, -14.98], [-0.284, 3.681, -14.982], [-2.231, 9.63, -13.614], [-0.468, 1.246, -13.618], [-2.46, 4.737, -13.575], [-0.205, 6.16, -13.576], [1.875, 2.54, -13.517], [-4.555, 8.353, -13.515], [1.988, 5.007, -12.419], [-2.357, 7.209, -12.417], [-4.43, 10.784, -12.31], [-2.106, 12.087, -12.316], [-0.025, 8.574, -12.172], [-0.282, 3.689, -12.174], [-4.566, 8.016, -10.532], [1.579, 2.699, -10.531], [0.038, 5.364, -10.415], [-3.028, 5.347, -10.414], [-0.007, 0.018, -10.365], [-3.062, 10.646, -10.365], [-1.555, 7.982, -10.321], [3.055, 5.323, -10.322], [1.539, 0.929, -9.801], [-1.504, 11.529, -9.795], [0.02, 8.91, -9.782], [0.033, 3.561, -9.781], [-1.503, 6.206, -9.731], [-3.074, 8.888, -9.74], [1.544, 6.255, -9.73], [3.082, 3.553, -9.74], [-4.616, 11.552, -7.884], [-1.532, 11.54, -7.882], [0.004, 8.884, -7.88], [0.004, 3.556, -7.88], [-3.083, 8.881, -7.86], [3.071, 3.548, -7.86], [1.534, 6.229, -7.845], [-1.53, 6.21, -7.846], [-1.536, 9.768, -7.264], [-0.001, 1.78, -7.265], [-4.62, 9.776, -7.263], [-3.074, 12.424, -7.264], [-3.078, 7.102, -7.254], [1.534, 4.444, -7.254], [-0.003, 7.115, -7.244], [-1.53, 4.436, -7.245], [-3.075, 12.429, -5.356], [0.001, 1.778, -5.355], [-1.536, 9.77, -5.355], [-4.616, 9.772, -5.356], [-0.001, 7.11, -5.346], [-3.078, 7.104, -5.35], [1.536, 4.441, -5.35], [-1.534, 4.438, -5.346], [-1.537, 11.544, -4.728], [1.538, 0.891, -4.727], [-0.001, 8.883, -4.722], [-3.077, 8.882, -4.73], [1.537, 6.217, -4.724], [-1.539, 6.216, -4.724], [3.076, 3.552, -4.73], [0.001, 3.551, -4.722], [-1.538, 11.543, -2.832], [1.538, 0.888, -2.832], [0.0, 8.879, -2.832], [-3.076, 8.879, -2.832], [1.538, 6.215, -2.832], [-1.538, 6.215, -2.832], [3.076, 3.552, -2.832], [0.0, 3.552, -2.832], [0.0, 10.655, -2.209], [-3.076, 10.655, -2.209], [-3.076, 5.327, -2.209], [-1.538, 7.991, -2.209], [-1.538, 2.664, -2.209], [0.0, 5.327, -2.209], [0.0, 0.0, -2.209], [1.538, 2.664, -2.209], [0.0, 10.655, -0.315], [-3.076, 10.655, -0.315], [-3.076, 5.327, -0.315], [-1.538, 7.991, -0.315], [-1.538, 2.664, -0.315], [0.0, 5.327, -0.315], [0.0, 0.0, -0.315], [1.538, 2.664, -0.315], [-1.538, 11.543, 0.315], [1.538, 0.888, 0.315], [0.0, 8.879, 0.315], [-3.076, 8.879, 0.315], [1.538, 6.215, 0.315], [-1.538, 6.215, 0.315], [3.076, 3.552, 0.315], [0.0, 3.552, 0.315], [-1.538, 11.543, 2.203], [1.538, 0.888, 2.203], [0.0, 8.879, 2.203], [-3.076, 8.879, 2.203], [1.538, 6.215, 2.203], [-1.538, 6.215, 2.203], [3.076, 3.552, 2.203], [0.0, 3.552, 2.203], [-3.076, 12.431, 2.826], [0.0, 1.776, 2.826], [-1.538, 9.767, 2.826], [-4.614, 9.767, 2.826], [0.0, 7.103, 2.826], [-3.076, 7.103, 2.826], [1.538, 4.44, 2.826], [-1.538, 4.44, 2.826], [-3.08, 12.427, 4.736], [-0.0, 1.77, 4.713], [-1.542, 9.769, 4.713], [-4.618, 9.764, 4.736], [0.009, 7.094, 4.71], [-3.077, 7.116, 4.719], [1.549, 4.431, 4.72], [-1.54, 4.45, 4.71], [-1.548, 11.533, 5.374], [1.525, 0.883, 5.375], [-0.006, 8.869, 5.315], [-3.065, 8.892, 5.38], [1.557, 6.202, 5.35], [-1.54, 6.237, 5.35], [3.093, 3.552, 5.38], [-0.011, 3.549, 5.316], [-0.002, 8.855, 7.177], [-0.019, 3.559, 7.179], [1.568, 6.19, 7.241], [-1.543, 6.25, 7.24], [-1.553, 11.508, 7.275], [1.503, 0.888, 7.276], [-3.068, 8.905, 7.288], [3.104, 3.54, 7.289], [-0.018, 5.339, 7.765], [-3.073, 5.302, 7.766], [-4.589, 7.96, 7.78], [1.526, 2.696, 7.784], [-1.536, 13.243, 7.954], [-3.137, 10.689, 7.953], [-1.502, 2.656, 7.964], [-1.523, 8.021, 7.963], [-4.299, 7.593, 9.566], [1.354, 3.135, 9.57], [0.08, 5.106, 9.598], [1.387, 8.169, 9.601], [-3.423, 10.849, 9.886], [-1.535, 12.914, 9.887], [-1.22, 2.717, 9.955], [-1.325, 8.231, 9.954], [-1.37, 10.634, 11.096], [0.841, 1.483, 11.098], [-1.639, 4.93, 11.171], [0.381, 6.762, 11.172], [-3.38, 8.867, 11.246], [2.92, 3.286, 11.248], [0.63, 4.12, 12.617], [0.819, 9.128, 12.621], [2.897, 5.504, 12.681], [-1.468, 7.745, 12.681], [-3.43, 11.398, 12.776], [-5.68, 9.966, 12.776], [-1.595, 5.325, 14.027], [0.742, 6.602, 14.026], [0.479, 1.801, 14.058], [-1.273, 10.162, 14.057], [-3.588, 8.878, 14.115], [2.823, 3.1, 14.114], [2.909, 5.56, 15.556], [-1.175, 12.618, 15.582], [0.885, 9.065, 15.501], [0.61, 4.217, 15.501], [-3.497, 11.312, 15.581], [-1.417, 7.724, 15.555], [-1.563, 5.305, 16.954], [0.474, 1.773, 16.918], [-3.6, 8.846, 16.981], [0.74, 6.642, 16.953], [2.788, 3.11, 16.982], [-1.3, 10.173, 16.918], [2.91, 5.541, 18.386], [-1.178, 12.619, 18.354], [0.87, 9.079, 18.342], [0.612, 4.198, 18.344], [-3.499, 11.311, 18.353], [-1.432, 7.735, 18.386]]}, "structure_relaxed_in_r2scan": {"lattice_angstrom": [[4.614, 2.664, 0.0], [-6.152, 10.655, 0.0], [2.773, -5.506, 34.834]], "species": ["Ir", "Ir", "Ir", "Ir", "Ir", "Ir", "Nb", "Nb", "Nb", "Nb", "Nb", "Nb", "Ir", "Ir", "Ir", "Ir", "Ir", "Ir", "Si", "Si", "Si", "Si", "Si", "Si", "Si", "Si", "C", "C", "C", "C", "C", "C", "C", "C", "Si", "Si", "Si", "Si", "Si", "Si", "Si", "Si", "C", "C", "C", "C", "C", "C", "C", "C", "Si", "Si", "Si", "Si", "Si", "Si", "Si", "Si", "C", "C", "C", "C", "C", "C", "C", "C", "Si", "Si", "Si", "Si", "Si", "Si", "Si", "Si", "C", "C", "C", "C", "C", "C", "C", "C", "Si", "Si", "Si", "Si", "Si", "Si", "Si", "Si", "C", "C", "C", "C", "C", "C", "C", "C", "Si", "Si", "Si", "Si", "Si", "Si", "Si", "Si", "C", "C", "C", "C", "C", "C", "C", "C", "Si", "Si", "Si", "Si", "Si", "Si", "Si", "Si", "C", "C", "C", "C", "C", "C", "C", "C", "Si", "Si", "Si", "Si", "Si", "Si", "Si", "Si", "C", "C", "C", "C", "C", "C", "C", "C", "Si", "Si", "Si", "Si", "Si", "Si", "Si", "Si", "Ir", "Ir", "Ir", "Ir", "Ir", "Ir", "Nb", "Nb", "Nb", "Nb", "Nb", "Nb", "Ir", "Ir", "Ir", "Ir", "Ir", "Ir", "Nb", "Nb", "Nb", "Nb", "Nb", "Nb", "Ir", "Ir", "Ir", "Ir", "Ir", "Ir", "Nb", "Nb", "Nb", "Nb", "Nb", "Nb"], "cartesian_positions_angstrom": [[2.06, 5.053, -15.21], [-2.285, 7.252, -15.211], [-4.376, 10.833, -15.131], [-2.036, 12.107, -15.131], [0.026, 8.603, -15.015], [-0.228, 3.715, -15.015], [-2.192, 9.641, -13.747], [-0.438, 1.274, -13.746], [-2.393, 4.755, -13.616], [-0.157, 6.209, -13.617], [1.896, 2.558, -13.474], [-4.528, 8.358, -13.476], [2.02, 4.988, -12.476], [-2.362, 7.25, -12.476], [-4.33, 10.715, -12.38], [-2.114, 12.204, -12.379], [0.009, 8.538, -12.195], [-0.294, 3.734, -12.196], [-4.556, 8.025, -10.518], [1.596, 2.698, -10.517], [0.024, 5.361, -10.41], [-3.035, 5.333, -10.41], [-0.014, 0.01, -10.374], [-3.076, 10.639, -10.374], [-1.578, 7.968, -10.359], [3.035, 5.306, -10.359], [1.532, 0.924, -9.786], [-1.511, 11.521, -9.787], [0.007, 8.9, -9.802], [0.021, 3.548, -9.802], [-1.513, 6.2, -9.724], [-3.067, 8.891, -9.715], [1.537, 6.246, -9.724], [3.09, 3.555, -9.715], [-4.623, 11.55, -7.882], [-1.537, 11.532, -7.882], [-0.006, 8.877, -7.89], [-0.005, 3.548, -7.89], [-3.082, 8.878, -7.856], [3.071, 3.548, -7.856], [1.529, 6.222, -7.852], [-1.538, 6.205, -7.852], [-1.536, 9.763, -7.249], [-0.003, 1.78, -7.248], [-4.624, 9.772, -7.253], [-3.077, 12.42, -7.253], [-3.084, 7.095, -7.249], [1.526, 4.438, -7.249], [-0.008, 7.11, -7.241], [-1.536, 4.431, -7.241], [-3.078, 12.425, -5.356], [-0.001, 1.778, -5.353], [-1.537, 9.766, -5.353], [-4.62, 9.769, -5.356], [-0.004, 7.108, -5.349], [-3.082, 7.099, -5.352], [1.531, 4.437, -5.352], [-1.536, 4.435, -5.349], [-1.54, 11.541, -4.722], [1.535, 0.888, -4.722], [-0.003, 8.879, -4.716], [-3.079, 8.879, -4.726], [1.535, 6.214, -4.722], [-1.54, 6.214, -4.722], [3.074, 3.55, -4.726], [-0.002, 3.549, -4.716], [-1.538, 11.543, -2.832], [1.538, 0.888, -2.832], [0.0, 8.879, -2.832], [-3.076, 8.879, -2.832], [1.538, 6.215, -2.832], [-1.538, 6.215, -2.832], [3.076, 3.552, -2.832], [0.0, 3.552, -2.832], [0.0, 10.655, -2.209], [-3.076, 10.655, -2.209], [-3.076, 5.327, -2.209], [-1.538, 7.991, -2.209], [-1.538, 2.664, -2.209], [0.0, 5.327, -2.209], [0.0, 0.0, -2.209], [1.538, 2.664, -2.209], [0.0, 10.655, -0.315], [-3.076, 10.655, -0.315], [-3.076, 5.327, -0.315], [-1.538, 7.991, -0.315], [-1.538, 2.664, -0.315], [0.0, 5.327, -0.315], [0.0, 0.0, -0.315], [1.538, 2.664, -0.315], [-1.538, 11.543, 0.315], [1.538, 0.888, 0.315], [0.0, 8.879, 0.315], [-3.076, 8.879, 0.315], [1.538, 6.215, 0.315], [-1.538, 6.215, 0.315], [3.076, 3.552, 0.315], [0.0, 3.552, 0.315], [-1.538, 11.543, 2.203], [1.538, 0.888, 2.203], [0.0, 8.879, 2.203], [-3.076, 8.879, 2.203], [1.538, 6.215, 2.203], [-1.538, 6.215, 2.203], [3.076, 3.552, 2.203], [0.0, 3.552, 2.203], [-3.076, 12.431, 2.826], [0.0, 1.776, 2.826], [-1.538, 9.767, 2.826], [-4.614, 9.767, 2.826], [0.0, 7.103, 2.826], [-3.076, 7.103, 2.826], [1.538, 4.44, 2.826], [-1.538, 4.44, 2.826], [-3.079, 12.427, 4.738], [-0.002, 1.771, 4.714], [-1.542, 9.767, 4.714], [-4.619, 9.765, 4.738], [0.005, 7.093, 4.715], [-3.077, 7.115, 4.724], [1.547, 4.433, 4.724], [-1.544, 4.449, 4.715], [-1.548, 11.53, 5.368], [1.523, 0.885, 5.368], [-0.008, 8.867, 5.314], [-3.065, 8.893, 5.376], [1.553, 6.202, 5.352], [-1.542, 6.235, 5.352], [3.093, 3.554, 5.375], [-0.014, 3.55, 5.314], [-0.0, 8.857, 7.178], [-0.018, 3.561, 7.178], [1.567, 6.193, 7.25], [-1.542, 6.25, 7.25], [-1.552, 11.514, 7.269], [1.507, 0.889, 7.269], [-3.069, 8.905, 7.288], [3.103, 3.543, 7.288], [-0.015, 5.336, 7.775], [-3.075, 5.308, 7.775], [-4.589, 7.961, 7.774], [1.526, 2.699, 7.774], [-1.535, 13.247, 7.942], [-3.135, 10.692, 7.942], [-1.502, 2.661, 7.967], [-1.521, 8.022, 7.966], [-4.335, 7.603, 9.567], [1.343, 3.098, 9.568], [0.064, 5.104, 9.611], [1.377, 8.157, 9.611], [-3.434, 10.832, 9.863], [-1.562, 12.917, 9.863], [-1.194, 2.727, 9.958], [-1.31, 8.255, 9.957], [-1.398, 10.651, 11.095], [0.838, 1.452, 11.094], [-1.649, 4.935, 11.189], [0.375, 6.758, 11.19], [-3.399, 8.867, 11.241], [2.906, 3.276, 11.242], [0.62, 4.113, 12.505], [0.799, 9.133, 12.506], [2.871, 5.496, 12.733], [-1.492, 7.73, 12.732], [-3.428, 11.425, 12.77], [-5.659, 9.962, 12.77], [-1.569, 5.302, 14.037], [0.732, 6.643, 14.038], [0.493, 1.8, 14.048], [-1.269, 10.18, 14.05], [-3.578, 8.903, 14.13], [2.847, 3.102, 14.13], [2.923, 5.576, 15.608], [-1.149, 12.624, 15.542], [0.898, 9.093, 15.366], [0.636, 4.22, 15.365], [-3.481, 11.337, 15.541], [-1.399, 7.733, 15.607], [-1.546, 5.323, 16.908], [0.489, 1.785, 16.872], [-3.59, 8.87, 16.933], [0.762, 6.652, 16.908], [2.813, 3.109, 16.933], [-1.284, 10.183, 16.873], [2.941, 5.553, 18.433], [-1.156, 12.621, 18.29], [0.886, 9.113, 18.188], [0.647, 4.198, 18.188], [-3.488, 11.332, 18.289], [-1.409, 7.76, 18.434]]}}], "notes_on_the_results": {"notes": ["the search could add or remove atoms at the chemical potentials given, as if from a reservoir, and the interface energy includes what that gained; had the two crystals been their only source, with pure elements left over, the same cells would give 1.91 J/m², or less if those elements reacted in turn", "in cell 2 the thin contact has sheared, changed its structure or lost its order, as most atoms in its middle have left its crystal's sites, and the interface energy includes what that gained"]}, "run_times": ["structure search with the learned potential PET-MAD, 4 runs (74 to 190 atoms): 413 to 1,371 s each on 16 vCPUs (AMD EPYC, Intel Xeon).", "r²SCAN relaxation in our DFT code, 3 runs (74 to 190 atoms): 162 to 516 s each on 16 vCPUs (AMD EPYC, Intel Xeon).", "r²SCAN single point in our DFT code (126 atoms): 490 s on 16 vCPUs (AMD EPYC).", "r²SCAN single point in our DFT code, 2 runs (74 to 190 atoms): 99 to 151 s each on 16 vCPUs (AMD EPYC, Intel Xeon)."]}